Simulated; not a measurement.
{"formula": "Sm3FeGaS7", "space_group": "P6_3", "property": "magnetic ordering temperature, exchange couplings and magnons", "method": {"name": "r²SCAN linear response, with a classical Monte Carlo", "program": "Our DFT code and UppASD 6.0.2"}, "notes": ["These values belong to the calculated collinear order, which may well not be the real one, and another order would have others.", "The spins are turned slightly, with all the electrons free to relax, and the energy is mapped on E = −Σ J e·e over pairs of unit vectors, so a positive J favours parallel spins.", "The Curie–Weiss temperature is much rougher than an ordering temperature, and can have the wrong sign where couplings compete.", "A coupling's neighbours are the number of such pairs that an atom of its first site has, on average.", "With the same couplings, quantum spins S would have mean-field and Curie–Weiss temperatures (S + 1)/S times as large as these classical ones.", "The remaining notes are on the crystal's structure and ground state.", "Sm is calculated as trivalent, with its 4f electrons held in the core, so their moment and levels are left out. Its PAW file is pslibrary's, regenerated with an added f projector that was set by agreement with VASP.", "Sm's empty 4f level may really lie below the conduction band, and narrow the gap.", "r²SCAN can choose the wrong magnetic order, or give one to a crystal that really has none."], "caution": "Some of these results are doubtful; see the notes after them.", "values": {"neel_temperature_without_4f_moments_K": null, "mean_field_temperature_without_4f_moments_K": 265, "curie_weiss_temperature_without_4f_moments_K": -270, "model_keeps_the_order": true, "magnon_bandwidth_meV": 35, "fastest_magnon_speed_km_per_s": 17, "mean_spins_with_what_they_induce_μB": {"Fe": 3.9}, "chief_couplings": [{"pair": "Fe–Fe", "distance_Å": 3.09, "neighbours": 2, "spins": "opposed", "J_meV": -34.3}, {"pair": "Fe–Fe", "distance_Å": 6.17, "neighbours": 2, "spins": "parallel", "J_meV": -0.21}, {"pair": "Fe–Fe", "distance_Å": 9.26, "neighbours": 2, "spins": "opposed", "J_meV": -0.23}, {"pair": "Fe–Fe", "distance_Å": 10.27, "neighbours": 12, "spins": "opposed", "J_meV": {"from": -0.04, "to": -0.01}}]}, "structure": {"cell": {"a": 9.796, "c": 6.172}, "sites": [["Sm", "6c", 0.1539, 0.3767, 0], ["Fe", "2a", 0, 0, 0.1801], ["Ga", "2b", "1/3", "2/3", 0.5766], ["S", "2b", "1/3", "2/3", 0.2131], ["S", "6c", 0.091, 0.5696, 0.7285], ["S", "6c", 0.0993, 0.2348, 0.4204]], "relaxed_in": "r²SCAN", "starting_structure": "a measured one from the Crystallography Open Database"}, "ground_state": {"method": "r²SCAN", "program": "our DFT code", "energy_above_hull_meV_per_atom": 3, "magnetic_order_without_4f_moments": "antiferromagnetic"}, "notes_on_the_results": {"notes": ["In this calculation it is an insulator. The 4f spins of Sm are left out, since those electrons are held in the core. So these results are for the other spins alone. In the real crystal the 4f spins couple to those, which can change the order, its temperature and its magnons, most where the other spins' own couplings are weak.", "All of one atom's couplings add up to: Fe +68.5 meV. In such a sum each counts as positive where it favours this order. The model fades them out between 7 and 14 Å, and each sum is of the faded ones, though the chief couplings are given whole. In the model, parallel spins lie 69 meV per spin above this order, with the structure held.", "In the model this order is stable against every small turn, so no spiral, canting or other order lies lower.", "In a classical Monte Carlo (UppASD) it orders at 9.9 K, against 265 K in mean field. Its couplings of over a twentieth of the strongest join the spins only into chains. The Monte Carlo's figure then rests on what little holds the order together, and on the shape of the sample that was simulated, so it isn't given as a value. Whether and where the real crystal orders would also depend on quantum fluctuations and on the anisotropy, which is left out.", "The magnons are from linear spin-wave theory without anisotropy. The long waves' speed in the slowest direction couldn't be settled.", "The response is on a k-mesh of 60 points, with a smearing of 0.05 eV.", "For Cr, Mn, Fe and Ni, r²SCAN's couplings are usually too strong (judging by Alaei et al., arXiv:2504.15764). Classical spins order too low, which partly hides that in the temperature.", "The remaining notes are on the crystal's structure and ground state.", "A distortion to a lower symmetry strains the crystal by up to 0.5% and shifts atoms by up to 0.04 Å, which is averaged out in the structure that is given.", "Without a U, the gap in r²SCAN of a compound with moments on an open d shell can be several times too narrow."]}, "run_times": {"this_property": ["Our DFT code, r²SCAN single point (24 atoms, 36 k-points, spin-polarised, light settings): 37 s on 16 vCPUs (AMD EPYC).", "Our DFT code, r²SCAN single point with exchange couplings (24 atoms, 60 k-points, spin-polarised): 11 min on 16 vCPUs (Intel Xeon).", "UppASD, classical Heisenberg Monte Carlo temperature scan with the model's ground state and spin waves (2 spins and 50 couplings per cell, supercells of some thousands of spins): 2.2 min on 2 vCPUs (AMD EPYC).", "Together these used 3.3 vCPU-hours."]}}